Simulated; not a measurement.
{"formula": "Na2Rh2TiO6", "space_group": "C2/m", "property": "refractive index and optical absorption", "method": {"name": "r²SCAN by independent particles, moved to HSE06's gap, without excitons, local fields, phonons or spin–orbit coupling", "program": "dft", "known_error": "In our tests on 54 crystals with direct gaps over 1.2 eV, it missed the refractive index measured below the gap by 3% on average, while Abbe numbers were about a quarter too high, and absorption near the edge was often only half the measured."}, "notes": ["If this gap lies between the filled and the empty d levels of Rh, excitations within that shell can absorb light far below it.", "The onsets share the error of HSE06's gap. In our tests on 13 compounds of Ru, Rh or Os without moments, to which it gave under 2.3 eV, HSE06's gap was always wider than the measured one, by 0.35 eV on average.", "Coordinates of k are in the reciprocal axes of the conventional cell.", "The remaining notes are on the crystal's structure and ground state.", "In our tests on compounds of Rh, Ir, Pd, Pt or Au with oxygen or a halogen, the gap in r²SCAN was typically 30 to 50% narrower than HSE06's, which may itself be too wide."], "structure": {"cell": {"a": 5.206, "b": 9.059, "c": 5.712, "beta": 108.92}, "sites": [["Na", "4g", 0, 0.1723, 0], ["Rh", "4h", 0, 0.3346, 0.5], ["Ti", "2c", 0, 0, 0.5], ["O", "4i", 0.2486, 0, 0.3027], ["O", "8j", 0.229, 0.1641, 0.6947]], "relaxed_in": "r²SCAN", "starting_structure": "a calculated one from the Alexandria database"}, "values": {"refractive_index_at_long_wavelengths": 2.22, "electronic_permittivity": 4.94, "refractive_index_at_589_nm": 2.33, "refractive_index_at_589_nm_by_polarisation": {"perpendicular to the ab plane": 2.01, "along b": 2.45, "along a": 2.49}, "birefringence_at_long_wavelengths": 0.392, "birefringence_at_589_nm": 0.48, "abbe_number": 14, "onset_of_direct_absorption_at_1_per_μm_eV": 3.34, "onset_above_band_gap_eV": 0.16, "onset_of_direct_absorption_at_10_per_μm_eV": 3.41, "direct_absorption_at_589_nm_per_μm": 0, "efficiency_of_an_ideal_solar_cell_0.5_μm_thick_by_direct_absorption_percent": 1.9}, "ground_state": {"method": "r²SCAN", "program": "dft", "energy_above_hull_meV_per_atom": 28, "magnetic_order": "none"}, "notes_on_the_results": {"notes": ["Every transition is moved up by 1.53 eV, which makes the least direct gap 3.34 eV, as in HSE06. The band gap in HSE06 is 3.17 eV, and without phonons nothing is absorbed between the two.", "The transition across r²SCAN's least direct gap, at a point near k = (0.45, 0, −0.5), is weak: its Kane energy 2|p|²/m is 0.05 eV, as a mean over polarisations. No transition at that point up to 3.0 eV higher has a mean Kane energy of 1 eV. But absorption is strong just above that gap, so the transition across the least direct gap doesn't describe the edge.", "The polarisations' onsets lie close together: their spread, from where one reaches 1 per μm to where all do, is 0.05 eV.", "Up to 10 eV, the mean ε₂, smoothed by 0.1 eV, has 6 peaks, of which the lowest in energy and the most prominent are 3.1 at 3.6 eV, 5.9 at 4.6 eV, 8.8 at 7.7 eV and 6.3 at 8.9 eV.", "Sunlight (AM1.5G) offers 1.1 mA/cm² above the band gap of 3.17 eV, of which a film 500 nm thick on a mirror, with no reflection at its front, absorbs 0.7 by direct transitions. With only the radiative loss of a perfect absorber with that gap, a film's efficiency would be 1.9%."]}, "run_times": {"this_property": ["HSE06 single point with band energies (11 atoms, 80 k-points, bands at 6 k-points): 9 s on 16 vCPUs (AMD EPYC).", "r²SCAN single point with independent-particle optics (11 atoms, 135 k-points, 95 bands, k·p interpolation between the k-points): 39 s on 4 vCPUs (Intel Xeon).", "r²SCAN single point with independent-particle optics (11 atoms, 135 k-points, 1 k-point for the optics, 31 empty bands): 21 s on 4 vCPUs (Intel Xeon).", "Together these used 6.4 vCPU-minutes."]}}